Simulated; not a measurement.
{"formula": "CrPSe4", "space_group": "C2/m", "property": "orbital make-up of the electronic states", "method": {"name": "r²SCAN+rVV10, with Löwdin's projections of the states", "program": "our DFT code", "known_error": "In our tests on 61 crystals, our DFT code and VASP agreed within 0.05 eV on a centre and 1 point on a share nine times in ten, but another choice of orbitals often changes a share by 10 to 60% of itself, and typically moves a centre by 0.1 eV, or by 0.3 for an early metal's d and 0.7 for a metal's p."}, "notes": ["Our DFT code projects the states on free atoms' orbitals, made orthogonal by Löwdin's method, and our own script averages over energy, so counts and shares are approximate.", "A shell's centre is the mean energy of the middle 80% of its filled states, over all its element's atoms, and its marks are the means around their 10% and 90% points. Its count includes its share of the bonds, so a formally empty shell has one too.", "Energies are from the valence-band top, and states are counted down to −17 eV. A shell may have gaps between its marks, so its centre is a mean and needn't be a level. Weight in a distant band can pull a mark far out, and the centre too.", "The shares of the highest filled and the lowest empty state are means over any states that are degenerate with them. Those within 0.3 eV can differ, since a flatter band nearby can outweigh that state.", "The rest of the states lies in shells that aren't named, such as most elements' outer s, or in no orbital, as between the atoms. Most metals' empty p shells aren't projected on, so their neighbours' counts and shares take in part of that weight.", "These states are calculated without spin–orbit coupling, which would split Se 4p.", "The remaining notes are on the crystal's structure and ground state.", "Without a U, the gap in r²SCAN+rVV10 of a compound with moments on an open d shell can be several times too narrow.", "r²SCAN+rVV10 can choose the wrong magnetic order, or give one to a crystal that really has none."], "structure": {"cell": {"a": 11.559, "b": 7.596, "c": 6.42, "beta": 91.39}, "sites": [["Cr", "4g", 0, 0.2457, 0], ["P", "4i", 0.2046, 0, 0.8396], ["Se", "4i", 0.1255, 0, 0.1568], ["Se", "4i", 0.3989, 0, 0.8004], ["Se", "8j", 0.1345, 0.2401, 0.6979]], "relaxed_in": "r²SCAN+rVV10", "starting_structure": "a calculated one, made by putting other elements into a structure from the Materials Project or the Crystallography Open Database and relaxing it with the learned potential PET-OMat"}, "values": {"filled_shells": {"Cr 3d": {"electrons_per_atom": 4.8, "centre_eV": -2.15, "lower_mark_eV": -4.7, "upper_mark_eV": -0.9}, "P 3p": {"electrons_per_atom": 2.9, "centre_eV": null, "lower_mark_eV": null, "upper_mark_eV": -3.6}, "Se 4p": {"electrons_per_atom": 4.4, "centre_eV": -2.88, "lower_mark_eV": -6.1, "upper_mark_eV": -0.7}}, "shares_within_0.3_eV_of_the_valence_band_top_percent": {"Se 4p": 80, "Cr 3d": 16, "P 3p": 1, "the rest": 3}, "shares_within_0.3_eV_of_the_conduction_band_bottom_percent": {"Se 4p": 44, "Cr 3d": 27, "P 3p": 4, "the rest": 25}, "shares_of_the_highest_filled_state_percent": {"Se 4p": 87, "Cr 3d": 11, "the rest": 2}, "shares_of_the_lowest_empty_state_percent": {"Se 4p": 44, "Cr 3d": 27, "P 3p": 3, "the rest": 26}}, "ground_state": {"method": "r²SCAN+rVV10", "program": "our DFT code", "energy_above_hull_meV_per_atom": 0, "magnetic_order": "antiferromagnetic"}, "notes_on_the_results": {"notes": ["Part of P 3p lies far down, among the s bands, which pull its lower mark down to −13.5 eV, and can pull its centre too, which comes out at −6.94 eV, so neither is given as a value."]}, "run_times": {"this_property": ["Our DFT code, r²SCAN+rVV10 single point with density of states (24 atoms, 75 k-points, 405-point k-mesh for the density of states, spin-polarised): 2.5 min on 16 vCPUs (AMD EPYC)."]}}